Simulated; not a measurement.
{"formula": "C9H10NO9Sm", "space_group": "P-1", "property": "orbital make-up of the electronic states", "method": {"name": "r²SCAN+rVV10, with Löwdin's projections of the states", "program": "our DFT code", "known_error": "In our tests on 61 crystals, our DFT code and VASP agreed within 0.05 eV on a centre and 1 point on a share nine times in ten, but another choice of orbitals often changes a share by 10 to 60% of itself, and typically moves a centre by 0.1 eV, or by 0.3 for an early metal's d and 0.7 for a metal's p."}, "notes": ["Our DFT code projects the states on free atoms' orbitals, made orthogonal by Löwdin's method, and our own script averages over energy, so counts and shares are approximate.", "A shell's centre is the mean energy of the middle 80% of its filled states, over all its element's atoms, and its marks are the means around their 10% and 90% points. Its count includes its share of the bonds, so a formally empty shell has one too.", "Energies are from the valence-band top, and states are counted down to −12 eV. A shell may have gaps between its marks, so its centre is a mean and needn't be a level. Weight in a distant band can pull a mark far out, and the centre too.", "The shares of the highest filled and the lowest empty state are means over any states that are degenerate with them. Those within 0.3 eV can differ, since a flatter band nearby can outweigh that state.", "The rest of the states lies in shells that aren't named, such as most elements' outer s, or in no orbital, as between the atoms. Most metals' empty p shells aren't projected on, so their neighbours' counts and shares take in part of that weight.", "The d shell of Sm is wide enough to take in part of the neighbours' states, so its weight in the filled states can be too high.", "The remaining notes are on the crystal's structure and ground state.", "Sm is calculated as trivalent, with its 4f electrons held in the core, so their moment and levels are left out. Its PAW file is pslibrary's, regenerated with an added f projector that was set by agreement with VASP.", "Sm's empty 4f level may really lie below the conduction band, and narrow the gap.", "The gap in r²SCAN+rVV10 is usually too narrow, unless a real 4f level lies inside it."], "caution": "Some of these results are doubtful; see the notes after them.", "structure": {"cell": {"a": 7.288, "b": 8.484, "c": 10.357, "alpha": 106.14, "beta": 98.69, "gamma": 94.44}, "sites": [["N", "2i", 0.1715, 0.0467, 0.4143], ["H", "2i", 0.0284, 0.6382, 0.6281], ["H", "2i", 0.0284, 0.7441, 0.261], ["H", "2i", 0.0993, 0.0449, 0.3206], ["H", "2i", 0.163, 0.4989, 0.6038], ["H", "2i", 0.1646, 0.6405, 0.3608], ["H", "2i", 0.268, 0.7374, 0.2537], ["H", "2i", 0.3423, 0.3205, 0.7201], ["H", "2i", 0.3369, 0.7932, 0.5855], ["H", "2i", 0.4071, 0.4516, 0.1043], ["H", "2i", 0.3924, 0.3508, 0.2056], ["Sm", "2i", 0.2668, 0.7429, 0.9057], ["C", "2i", 0.0306, -0.002, 0.0742], ["C", "2i", 0.086, 0.4622, 0.0259], ["C", "2i", 0.1656, 0.7471, 0.3216], ["C", "2i", 0.2127, 0.2001, 0.5101], ["C", "2i", 0.2156, 0.9025, 0.4368], ["C", "2i", 0.306, 0.203, 0.6414], ["C", "2i", 0.3046, 0.9065, 0.5644], ["C", "2i", 0.3481, 0.0584, 0.6676], ["C", "2i", 0.4378, 0.0618, 0.8095], ["O", "2i", 0.0581, 0.9261, 0.8376], ["O", "2i", 0.0615, 0.3623, 0.0916], ["O", "2i", 0.1395, 0.6005, 0.6714], ["O", "2i", 0.165, 0.3257, 0.477], ["O", "2i", 0.164, 0.9199, 0.0968], ["O", "2i", 0.2398, 0.51, -0.0022], ["O", "2i", 0.452, 0.9244, 0.8327], ["O", "2i", 0.5165, 0.587, 0.8259], ["O", "2i", 0.4928, 0.2001, 0.8955]], "relaxed_in": "r²SCAN+rVV10", "starting_structure": "a measured one from the Crystallography Open Database"}, "values": {"filled_shells": {"N 2p": {"electrons_per_atom": 3.7, "centre_eV": -6.47, "lower_mark_eV": -10.9, "upper_mark_eV": -1.8}, "H 1s": {"electrons_per_atom": 0.5, "centre_eV": -6.11, "lower_mark_eV": -9.2, "upper_mark_eV": -3.6}, "Sm 5d": {"electrons_per_atom": 1.2, "centre_eV": -4.54, "lower_mark_eV": -8.0, "upper_mark_eV": -1.6}, "C 2p": {"electrons_per_atom": 2.4, "centre_eV": -5.43, "lower_mark_eV": -9.9, "upper_mark_eV": -1.6}, "O 2p": {"electrons_per_atom": 4.7, "centre_eV": -3.84, "lower_mark_eV": -7.7, "upper_mark_eV": -1.2}}, "shares_within_0.3_eV_of_the_valence_band_top_percent": {"C 2p": 64, "O 2p": 27, "N 2p": 6, "H 1s": 2, "the rest": 1}, "shares_within_0.3_eV_of_the_conduction_band_bottom_percent": {"C 2p": 61, "O 2p": 23, "N 2p": 9, "H 1s": 2, "Sm 5d": 1, "the rest": 4}, "shares_of_the_highest_filled_state_percent": {"C 2p": 61, "O 2p": 31, "N 2p": 5, "H 1s": 2, "the rest": 1}, "shares_of_the_lowest_empty_state_percent": {"C 2p": 66, "O 2p": 14, "N 2p": 12, "H 1s": 2, "Sm 5d": 2, "the rest": 4}}, "ground_state": {"method": "r²SCAN+rVV10", "program": "our DFT code", "energy_above_hull_meV_per_atom": 120, "magnetic_order_without_4f_moments": "none"}, "notes_on_the_results": {"notes": ["What a shell has below the lowest energy that is counted, as in the 2s bands of N, O and F, is left out, so its count can be short. That limit may run through a band here, so the marks and centres of N 2p may depend on it.", "The remaining notes are on the crystal's structure and ground state.", "Its volume ends 9% smaller than in the measured structure from which it began. The calculation leaves out thermal and zero-point expansion."]}, "run_times": {"this_property": ["Our DFT code, r²SCAN+rVV10 single point with density of states (60 atoms, 36 k-points, 336-point k-mesh for the density of states): 2.5 min on 16 vCPUs (AMD EPYC)."]}}